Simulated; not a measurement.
{"formula": "SbS2", "space_group": "C2/m", "property": "large polarons", "method": {"name": "r²SCAN+rVV10, by Fröhlich's model and Feynman's solution of it, from the band masses, the Born charges and the vibrations at Γ, with the response to a field in r²SCAN", "program": "dft", "known_error": "In our tests on six simple semiconductors and halides, the electrons' coupling lay within 20% of the value that follows from measurements in five (listed by Devreese, arXiv:cond-mat/0004497) and was half of it in CuCl (whose measured phonon we took from memory), and holes, edges of d or f bands and compounds of Pb, Bi or Po weren't tested."}, "notes": ["Spin–orbit coupling is left out. Where the edge is made of the p, d or f levels of Sb, it can change a mass severalfold, and the other values change with the mass.", "Masses are in electron masses, at the polar phonons' energy from each band edge, and α is the Fröhlich coupling. The model leaves out short-range forces, which can trap a carrier whatever its α.", "Here k is in the reciprocal vectors of the cell that is given.", "The remaining notes are on the crystal's structure and ground state.", "Without spin–orbit coupling, a narrow gap in r²SCAN+rVV10 of a compound of Sb, Te, Hg or Tl can be too wide as well as too narrow."], "caution": "Some of these results are doubtful; see the notes after them.", "structure": {"cell": {"a": 13.69, "b": 3.926, "c": 5.507, "beta": 109.3}, "sites": [["Sb", "4i", 0.1413, 0, 0.2554], ["S", "4i", 0.2185, 0, 0.7258], ["S", "4i", 0.4944, 0, 0.6824]], "relaxed_in": "r²SCAN+rVV10", "starting_structure": "a calculated one from the Alexandria database"}, "values": {"electron_frohlich_coupling": 1.03, "electron_polaron_binding_meV": 22, "electron_polaron_mass_m_e": 0.41, "hole_frohlich_coupling": 1.34, "hole_polaron_binding_meV": 28, "hole_polaron_mass_m_e": 0.68, "mean_longitudinal_polar_phonon_meV": 21}, "ground_state": {"method": "r²SCAN+rVV10", "program": "dft", "energy_above_hull_meV_per_atom": 27, "magnetic_order": "none"}, "notes_on_the_results": {"notes": ["ε∞ is 11.94 and ε₀ is 127, and 1/ε∞ − 1/ε₀, as a mean over directions, is 0.0672. The longitudinal polar modes that screen most lie between 10 and 40 meV. One mean stands for them only roughly.", "Electrons, at a point near k = (0.03, 0.47, −0.5): the conductivity mass is 0.33, and α uses ⟨√m⟩² = 0.35. Summed over the polar modes, α is 1.03, and with a mean phonon of 21 meV the length √(ħ/2mω) is 22.5 Å. The polaron is bound by 22.4 meV, and its mass is 0.41.", "Holes, at a point near k = (0.01, 0.49, 0.49): the conductivity mass is 0.52, and α uses ⟨√m⟩² = 0.57. Summed over the polar modes, α is 1.34, and with a mean phonon of 21 meV the length √(ħ/2mω) is 18.0 Å. The polaron is bound by 28.1 meV, and its mass is 0.68. By direction and band, the masses run from about 0.36 to 1.4 or more, so one mass stands for them only roughly. Another valley at a point near k = (0.41, 0, −0.5), 0.07 eV further from the gap, is left out.", "With so narrow a calculated gap, ε∞ and a light band's mass can be far off, and the polarons' values with them.", "The remaining notes are on the crystal's structure and ground state.", "Another structure of this formula, one built by analogy with a form of BiS₂, in space group C2/m too but with its atoms arranged differently, lies 20 meV per atom below the crystal."]}, "run_times": {"this_property": ["r²SCAN+rVV10 finite-difference Γ-point phonons with their ground state, 2 runs (6 atoms): 23 s (200 k-points) and 63 s (648 k-points) on 16 vCPUs (AMD EPYC).", "r²SCAN DFPT permittivity and Born charges with their ground state (6 atoms, 200 k-points, 968-point k-mesh for the density and further k-points of its own for the field's response): 39 s on 16 vCPUs (AMD EPYC).", "r²SCAN+rVV10 single point with band energies, 2 runs (6 atoms, 64 k-points, bands at 393 k-points): 7 to 12 s each on 16 vCPUs (AMD EPYC).", "r²SCAN+rVV10 single point with band energies, 5 runs (6 atoms, 64 k-points): from 7 s (bands at 1 k-point) to 10 s (bands at 26 k-points) on 4 vCPUs (AMD EPYC), summing to 42 s.", "Together these used 41 vCPU-minutes."]}}